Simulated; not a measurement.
{"formula": "LaAgSi", "space_group": "Immm", "property": "band gap", "method": {"name": "HSE06, without phonons or spin–orbit coupling", "program": "dft", "known_error": "In our tests HSE06 closed several narrow gaps, of up to 0.3 eV, and an optical one of 0.75 eV. A zero can also be false where the real crystal has a lower symmetry."}, "caution": "The crystal's structure or ground state is in some doubt; see the notes after the results.", "values": {"band_gap_eV": 0.0}, "structure": {"cell": {"a": 4.416, "b": 7.738, "c": 8.3}, "sites": [["La", "4i", 0, 0, 0.2557], ["Ag", "4g", 0, 0.3211, 0], ["Si", "4h", 0, 0.3456, 0.5]], "relaxed_in": "r²SCAN", "starting_structure": "a calculated one from the Alexandria database"}, "ground_state": {"method": "r²SCAN", "program": "dft", "energy_above_hull_meV_per_atom": 24, "band_gap_eV": 0.0, "magnetic_order": "none"}, "notes_on_the_results": {"notes": ["The valence and conduction bands overlap, by at least 0.58 eV.", "The remaining notes are on the crystal's structure and ground state.", "The crystal lies 24 meV per atom above another structure of this formula, one built by analogy with a form of NdAgSi, in space group P6_3/mmc."]}, "run_times": {"this_property": ["HSE06 single point with band energies (6 atoms, 144 k-points, bands at 13 k-points): 17 s on 16 vCPUs (AMD EPYC)."]}}